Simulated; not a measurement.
{"series": "HCl splitting across the bonds of hydrogenated amorphous carbon (a-C:H) with 36% H", "what_changes": "the bond", "about": "These values are gathered from the members' own records, and the series may have further members that aren't given here. A pair of members is compared in the methods that have both. The methods disagree on it if two put it in opposite orders, each by more than any stated margin, and it's otherwise too close to tell if one is within that margin. Signs are counted likewise. A percentage is null where the mean size is within the margin. Agreement between methods doesn't show that they're right.", "quantities": [{"quantity": "the lowest top over the free gas, in eV", "methods_and_checks": ["Plane-wave PAW DFT in VASP 6.6.1, at Γ, in periodic amorphous cells with no surface, which a learned potential quenched or annealed and DFT relaxed. The learned potential PET-MAD searched the bonds, and r²SCAN+rVV10 repeated a few. The other methods are single points at its structures. A molecule H–Y splits across a bond M–X, to give M–Y and X–H. It reacts, with no second one to help it, and energies have no zero-point term. A top is a path's highest saddle, and its barrier counts from the lowest minimum found before it, inside the film. A lowest value is among the few bonds that DFT repeated, and a typical one is a mean over about three near the potential's median. Energies over the free gas include the strain of making room in a cell of fixed volume, which a surface would spare, and which can outweigh the bonds' own energies in a dense film or for a large molecule. At a metal, Y usually ends among several cations, of which M is only one and needn't be the nearest, so a film's different bonds can give much the same products. In a silicate X may have no second Si, so that the reaction there cuts no bridge between two Si. These reactions missed our thin check against measurements: the lowest energies of reaction were about 1.1 eV (530%) too low, the measured ones lay between our lowest and typical ones, and one of three orders was wrong. In small molecules all four functionals put such tops about 0.2 eV (15%) under CCSD(T)'s, so their agreement doesn't bound the error. A typical value is also unsure by about 0.2 eV (11 to 27%), from the choice of bonds. In films with a metal, a harder search moved values by up to 0.4 eV (about half their size), and a large molecule's typical ones by far more."], "members": [{"member": "C=C", "note": "Of the 6 bonds studied, the molecule gives its H to M first at 1. M and X stay bonded.", "r²SCAN+rVV10": 0.25, "r²SCAN": 0.58, "rev-vdW-DF2": 0.33, "PBE0-D3(BJ)": 0.48}, {"member": "C–C", "note": "Of the 5 bonds studied, the molecule gives its H to M first at 2.", "r²SCAN+rVV10": 0.47, "r²SCAN": 0.81, "rev-vdW-DF2": 0.52, "PBE0-D3(BJ)": 0.71}], "agreement": {"margin": 0.1, "all methods": {"on_each_member's_sign": {"agree": 2, "disagree": 0}, "on_each_pair's_order": {"agree": 1, "disagree": 0}}, "r²SCAN against r²SCAN+rVV10": {"on_each_member's_sign": {"agree": 2, "disagree": 0}, "on_each_pair's_order": {"agree": 1, "disagree": 0}, "mean_difference": 0.335, "mean_absolute_difference_as_percent_of_the_mean_size": 93.1, "mean_absolute_difference_in_changes_between_members_as_percent_of_their_mean_size": 4.5}, "rev-vdW-DF2 against r²SCAN+rVV10": {"on_each_member's_sign": {"agree": 2, "disagree": 0}, "on_each_pair's_order": {"agree": 1, "disagree": 0}, "mean_difference": 0.065, "mean_absolute_difference_as_percent_of_the_mean_size": 18.1, "mean_absolute_difference_in_changes_between_members_as_percent_of_their_mean_size": 13.6}, "PBE0-D3(BJ) against r²SCAN+rVV10": {"on_each_member's_sign": {"agree": 2, "disagree": 0}, "on_each_pair's_order": {"agree": 1, "disagree": 0}, "mean_difference": 0.235, "mean_absolute_difference_as_percent_of_the_mean_size": 65.3, "mean_absolute_difference_in_changes_between_members_as_percent_of_their_mean_size": 4.5}}}, {"quantity": "the barrier at the bond with the lowest top, in eV", "methods_and_checks": ["Plane-wave PAW DFT in VASP 6.6.1, at Γ, in periodic amorphous cells with no surface, which a learned potential quenched or annealed and DFT relaxed. The learned potential PET-MAD searched the bonds, and r²SCAN+rVV10 repeated a few. The other methods are single points at its structures. A molecule H–Y splits across a bond M–X, to give M–Y and X–H. It reacts, with no second one to help it, and energies have no zero-point term. A top is a path's highest saddle, and its barrier counts from the lowest minimum found before it, inside the film. A lowest value is among the few bonds that DFT repeated, and a typical one is a mean over about three near the potential's median. Energies over the free gas include the strain of making room in a cell of fixed volume, which a surface would spare, and which can outweigh the bonds' own energies in a dense film or for a large molecule. At a metal, Y usually ends among several cations, of which M is only one and needn't be the nearest, so a film's different bonds can give much the same products. In a silicate X may have no second Si, so that the reaction there cuts no bridge between two Si. These reactions missed our thin check against measurements: the lowest energies of reaction were about 1.1 eV (530%) too low, the measured ones lay between our lowest and typical ones, and one of three orders was wrong. In small molecules all four functionals put such tops about 0.2 eV (15%) under CCSD(T)'s, so their agreement doesn't bound the error. A typical value is also unsure by about 0.2 eV (11 to 27%), from the choice of bonds. In films with a metal, a harder search moved values by up to 0.4 eV (about half their size), and a large molecule's typical ones by far more."], "members": [{"member": "C=C", "note": "Of the 6 bonds studied, the molecule gives its H to M first at 1. M and X stay bonded.", "r²SCAN+rVV10": 0.58, "r²SCAN": 0.59, "rev-vdW-DF2": 0.57, "PBE0-D3(BJ)": 0.77}, {"member": "C–C", "note": "Of the 5 bonds studied, the molecule gives its H to M first at 2. It counts from a minimum at which the reaction has already begun.", "r²SCAN+rVV10": 1.67, "r²SCAN": 1.69, "rev-vdW-DF2": 1.65, "PBE0-D3(BJ)": 1.69}], "agreement": {"margin": 0.1, "all methods": {"on_each_member's_sign": {"agree": 2, "disagree": 0}, "on_each_pair's_order": {"agree": 1, "disagree": 0}}, "r²SCAN against r²SCAN+rVV10": {"on_each_member's_sign": {"agree": 2, "disagree": 0}, "on_each_pair's_order": {"agree": 1, "disagree": 0}, "mean_difference": 0.015, "mean_absolute_difference_as_percent_of_the_mean_size": 1.3, "mean_absolute_difference_in_changes_between_members_as_percent_of_their_mean_size": 0.9}, "rev-vdW-DF2 against r²SCAN+rVV10": {"on_each_member's_sign": {"agree": 2, "disagree": 0}, "on_each_pair's_order": {"agree": 1, "disagree": 0}, "mean_difference": -0.015, "mean_absolute_difference_as_percent_of_the_mean_size": 1.3, "mean_absolute_difference_in_changes_between_members_as_percent_of_their_mean_size": 0.9}, "PBE0-D3(BJ) against r²SCAN+rVV10": {"on_each_member's_sign": {"agree": 2, "disagree": 0}, "on_each_pair's_order": {"agree": 1, "disagree": 0}, "mean_difference": 0.105, "mean_absolute_difference_as_percent_of_the_mean_size": 9.3, "mean_absolute_difference_in_changes_between_members_as_percent_of_their_mean_size": 15.6}}}, {"quantity": "the lowest energy of reaction, in eV", "methods_and_checks": ["Plane-wave PAW DFT in VASP 6.6.1, at Γ, in periodic amorphous cells with no surface, which a learned potential quenched or annealed and DFT relaxed. The learned potential PET-MAD searched the bonds, and r²SCAN+rVV10 repeated a few. The other methods are single points at its structures. A molecule H–Y splits across a bond M–X, to give M–Y and X–H. It reacts, with no second one to help it, and energies have no zero-point term. A top is a path's highest saddle, and its barrier counts from the lowest minimum found before it, inside the film. A lowest value is among the few bonds that DFT repeated, and a typical one is a mean over about three near the potential's median. Energies over the free gas include the strain of making room in a cell of fixed volume, which a surface would spare, and which can outweigh the bonds' own energies in a dense film or for a large molecule. At a metal, Y usually ends among several cations, of which M is only one and needn't be the nearest, so a film's different bonds can give much the same products. In a silicate X may have no second Si, so that the reaction there cuts no bridge between two Si. These reactions missed our thin check against measurements: the lowest energies of reaction were about 1.1 eV (530%) too low, the measured ones lay between our lowest and typical ones, and one of three orders was wrong. In small molecules all four functionals put such tops about 0.2 eV (15%) under CCSD(T)'s, so their agreement doesn't bound the error. A typical value is also unsure by about 0.2 eV (11 to 27%), from the choice of bonds. In films with a metal, a harder search moved values by up to 0.4 eV (about half their size), and a large molecule's typical ones by far more."], "members": [{"member": "C=C", "note": "M and X stay bonded.", "r²SCAN+rVV10": -1.66, "r²SCAN": -1.34, "rev-vdW-DF2": -1.54, "PBE0-D3(BJ)": -1.7}, {"member": "C–C", "r²SCAN+rVV10": -0.07, "r²SCAN": 0.22, "rev-vdW-DF2": 0.02, "PBE0-D3(BJ)": -0.11}], "agreement": {"margin": 0.1, "all methods": {"on_each_member's_sign": {"agree": 1, "disagree": 1}, "on_each_pair's_order": {"agree": 1, "disagree": 0}}, "r²SCAN against r²SCAN+rVV10": {"on_each_member's_sign": {"agree": 1, "disagree": 0, "too_close_to_tell": 1}, "on_each_pair's_order": {"agree": 1, "disagree": 0}, "mean_difference": 0.305, "mean_absolute_difference_as_percent_of_the_mean_size": 35.3, "mean_absolute_difference_in_changes_between_members_as_percent_of_their_mean_size": 1.9}, "rev-vdW-DF2 against r²SCAN+rVV10": {"on_each_member's_sign": {"agree": 1, "disagree": 0, "too_close_to_tell": 1}, "on_each_pair's_order": {"agree": 1, "disagree": 0}, "mean_difference": 0.105, "mean_absolute_difference_as_percent_of_the_mean_size": 12.1, "mean_absolute_difference_in_changes_between_members_as_percent_of_their_mean_size": 1.9}, "PBE0-D3(BJ) against r²SCAN+rVV10": {"on_each_member's_sign": {"agree": 1, "disagree": 0, "too_close_to_tell": 1}, "on_each_pair's_order": {"agree": 1, "disagree": 0}, "mean_difference": -0.04, "mean_absolute_difference_as_percent_of_the_mean_size": 4.6, "mean_absolute_difference_in_changes_between_members_as_percent_of_their_mean_size": 0.0}}}, {"quantity": "a typical top over the free gas, in eV", "methods_and_checks": ["Plane-wave PAW DFT in VASP 6.6.1, at Γ, in periodic amorphous cells with no surface, which a learned potential quenched or annealed and DFT relaxed. The learned potential PET-MAD searched the bonds, and r²SCAN+rVV10 repeated a few. The other methods are single points at its structures. A molecule H–Y splits across a bond M–X, to give M–Y and X–H. It reacts, with no second one to help it, and energies have no zero-point term. A top is a path's highest saddle, and its barrier counts from the lowest minimum found before it, inside the film. A lowest value is among the few bonds that DFT repeated, and a typical one is a mean over about three near the potential's median. Energies over the free gas include the strain of making room in a cell of fixed volume, which a surface would spare, and which can outweigh the bonds' own energies in a dense film or for a large molecule. At a metal, Y usually ends among several cations, of which M is only one and needn't be the nearest, so a film's different bonds can give much the same products. In a silicate X may have no second Si, so that the reaction there cuts no bridge between two Si. These reactions missed our thin check against measurements: the lowest energies of reaction were about 1.1 eV (530%) too low, the measured ones lay between our lowest and typical ones, and one of three orders was wrong. In small molecules all four functionals put such tops about 0.2 eV (15%) under CCSD(T)'s, so their agreement doesn't bound the error. A typical value is also unsure by about 0.2 eV (11 to 27%), from the choice of bonds. In films with a metal, a harder search moved values by up to 0.4 eV (about half their size), and a large molecule's typical ones by far more."], "members": [{"member": "C=C", "note": "It's over 3 bonds. M and X stay bonded at 3 of them. A doubt at one of them: The path's stretches weren't all joined by saddles' own descents, so it may have a further hump.", "r²SCAN+rVV10": 2.04, "r²SCAN": 2.38, "rev-vdW-DF2": 2.0, "PBE0-D3(BJ)": 2.14}, {"member": "C–C", "note": "It's over 2 bonds. The potential found a path of this reaction's own at only 2 of 24 random bonds.", "r²SCAN+rVV10": 3.43, "r²SCAN": 3.76, "rev-vdW-DF2": 3.39, "PBE0-D3(BJ)": 3.58}], "agreement": {"margin": 0.1, "all methods": {"on_each_member's_sign": {"agree": 2, "disagree": 0}, "on_each_pair's_order": {"agree": 1, "disagree": 0}}, "r²SCAN against r²SCAN+rVV10": {"on_each_member's_sign": {"agree": 2, "disagree": 0}, "on_each_pair's_order": {"agree": 1, "disagree": 0}, "mean_difference": 0.335, "mean_absolute_difference_as_percent_of_the_mean_size": 12.2, "mean_absolute_difference_in_changes_between_members_as_percent_of_their_mean_size": 0.7}, "rev-vdW-DF2 against r²SCAN+rVV10": {"on_each_member's_sign": {"agree": 2, "disagree": 0}, "on_each_pair's_order": {"agree": 1, "disagree": 0}, "mean_difference": -0.04, "mean_absolute_difference_as_percent_of_the_mean_size": 1.5, "mean_absolute_difference_in_changes_between_members_as_percent_of_their_mean_size": 0.0}, "PBE0-D3(BJ) against r²SCAN+rVV10": {"on_each_member's_sign": {"agree": 2, "disagree": 0}, "on_each_pair's_order": {"agree": 1, "disagree": 0}, "mean_difference": 0.125, "mean_absolute_difference_as_percent_of_the_mean_size": 4.6, "mean_absolute_difference_in_changes_between_members_as_percent_of_their_mean_size": 3.6}}}, {"quantity": "a typical barrier, in eV", "methods_and_checks": ["Plane-wave PAW DFT in VASP 6.6.1, at Γ, in periodic amorphous cells with no surface, which a learned potential quenched or annealed and DFT relaxed. The learned potential PET-MAD searched the bonds, and r²SCAN+rVV10 repeated a few. The other methods are single points at its structures. A molecule H–Y splits across a bond M–X, to give M–Y and X–H. It reacts, with no second one to help it, and energies have no zero-point term. A top is a path's highest saddle, and its barrier counts from the lowest minimum found before it, inside the film. A lowest value is among the few bonds that DFT repeated, and a typical one is a mean over about three near the potential's median. Energies over the free gas include the strain of making room in a cell of fixed volume, which a surface would spare, and which can outweigh the bonds' own energies in a dense film or for a large molecule. At a metal, Y usually ends among several cations, of which M is only one and needn't be the nearest, so a film's different bonds can give much the same products. In a silicate X may have no second Si, so that the reaction there cuts no bridge between two Si. These reactions missed our thin check against measurements: the lowest energies of reaction were about 1.1 eV (530%) too low, the measured ones lay between our lowest and typical ones, and one of three orders was wrong. In small molecules all four functionals put such tops about 0.2 eV (15%) under CCSD(T)'s, so their agreement doesn't bound the error. A typical value is also unsure by about 0.2 eV (11 to 27%), from the choice of bonds. In films with a metal, a harder search moved values by up to 0.4 eV (about half their size), and a large molecule's typical ones by far more."], "members": [{"member": "C=C", "note": "It's over 3 bonds. At 1 of them it counts from a minimum at which the reaction has already begun. M and X stay bonded at 3 of them. A doubt at one of them: The path's stretches weren't all joined by saddles' own descents, so it may have a further hump.", "r²SCAN+rVV10": 1.55, "r²SCAN": 1.55, "rev-vdW-DF2": 1.48, "PBE0-D3(BJ)": 1.59}, {"member": "C–C", "note": "It's over 2 bonds. The potential found a path of this reaction's own at only 2 of 24 random bonds.", "r²SCAN+rVV10": 3.29, "r²SCAN": 3.29, "rev-vdW-DF2": 3.21, "PBE0-D3(BJ)": 3.42}], "agreement": {"margin": 0.1, "all methods": {"on_each_member's_sign": {"agree": 2, "disagree": 0}, "on_each_pair's_order": {"agree": 1, "disagree": 0}}, "r²SCAN against r²SCAN+rVV10": {"on_each_member's_sign": {"agree": 2, "disagree": 0}, "on_each_pair's_order": {"agree": 1, "disagree": 0}, "mean_difference": 0.0, "mean_absolute_difference_as_percent_of_the_mean_size": 0.0, "mean_absolute_difference_in_changes_between_members_as_percent_of_their_mean_size": 0.0}, "rev-vdW-DF2 against r²SCAN+rVV10": {"on_each_member's_sign": {"agree": 2, "disagree": 0}, "on_each_pair's_order": {"agree": 1, "disagree": 0}, "mean_difference": -0.075, "mean_absolute_difference_as_percent_of_the_mean_size": 3.1, "mean_absolute_difference_in_changes_between_members_as_percent_of_their_mean_size": 0.6}, "PBE0-D3(BJ) against r²SCAN+rVV10": {"on_each_member's_sign": {"agree": 2, "disagree": 0}, "on_each_pair's_order": {"agree": 1, "disagree": 0}, "mean_difference": 0.085, "mean_absolute_difference_as_percent_of_the_mean_size": 3.5, "mean_absolute_difference_in_changes_between_members_as_percent_of_their_mean_size": 5.2}}}, {"quantity": "a typical energy of reaction, in eV", "methods_and_checks": ["Plane-wave PAW DFT in VASP 6.6.1, at Γ, in periodic amorphous cells with no surface, which a learned potential quenched or annealed and DFT relaxed. The learned potential PET-MAD searched the bonds, and r²SCAN+rVV10 repeated a few. The other methods are single points at its structures. A molecule H–Y splits across a bond M–X, to give M–Y and X–H. It reacts, with no second one to help it, and energies have no zero-point term. A top is a path's highest saddle, and its barrier counts from the lowest minimum found before it, inside the film. A lowest value is among the few bonds that DFT repeated, and a typical one is a mean over about three near the potential's median. Energies over the free gas include the strain of making room in a cell of fixed volume, which a surface would spare, and which can outweigh the bonds' own energies in a dense film or for a large molecule. At a metal, Y usually ends among several cations, of which M is only one and needn't be the nearest, so a film's different bonds can give much the same products. In a silicate X may have no second Si, so that the reaction there cuts no bridge between two Si. These reactions missed our thin check against measurements: the lowest energies of reaction were about 1.1 eV (530%) too low, the measured ones lay between our lowest and typical ones, and one of three orders was wrong. In small molecules all four functionals put such tops about 0.2 eV (15%) under CCSD(T)'s, so their agreement doesn't bound the error. A typical value is also unsure by about 0.2 eV (11 to 27%), from the choice of bonds. In films with a metal, a harder search moved values by up to 0.4 eV (about half their size), and a large molecule's typical ones by far more."], "members": [{"member": "C=C", "note": "It's over 3 bonds. M and X stay bonded at 3 of them.", "r²SCAN+rVV10": 1.14, "r²SCAN": 1.46, "rev-vdW-DF2": 1.15, "PBE0-D3(BJ)": 1.03}, {"member": "C–C", "note": "It's over 2 bonds. The potential found a path of this reaction's own at only 2 of 24 random bonds.", "r²SCAN+rVV10": 3.26, "r²SCAN": 3.59, "rev-vdW-DF2": 3.26, "PBE0-D3(BJ)": 3.22}], "agreement": {"margin": 0.1, "all methods": {"on_each_member's_sign": {"agree": 2, "disagree": 0}, "on_each_pair's_order": {"agree": 1, "disagree": 0}}, "r²SCAN against r²SCAN+rVV10": {"on_each_member's_sign": {"agree": 2, "disagree": 0}, "on_each_pair's_order": {"agree": 1, "disagree": 0}, "mean_difference": 0.325, "mean_absolute_difference_as_percent_of_the_mean_size": 14.8, "mean_absolute_difference_in_changes_between_members_as_percent_of_their_mean_size": 0.5}, "rev-vdW-DF2 against r²SCAN+rVV10": {"on_each_member's_sign": {"agree": 2, "disagree": 0}, "on_each_pair's_order": {"agree": 1, "disagree": 0}, "mean_difference": 0.005, "mean_absolute_difference_as_percent_of_the_mean_size": 0.2, "mean_absolute_difference_in_changes_between_members_as_percent_of_their_mean_size": 0.5}, "PBE0-D3(BJ) against r²SCAN+rVV10": {"on_each_member's_sign": {"agree": 2, "disagree": 0}, "on_each_pair's_order": {"agree": 1, "disagree": 0}, "mean_difference": -0.075, "mean_absolute_difference_as_percent_of_the_mean_size": 3.4, "mean_absolute_difference_in_changes_between_members_as_percent_of_their_mean_size": 3.3}}}]}